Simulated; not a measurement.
{"formula": "Ba7BiS5", "space_group": "Cmcm", "property": "orbital make-up of the electronic states", "method": {"name": "r²SCAN+rVV10, with Löwdin's projections of the states", "program": "our DFT code", "known_error": "In our tests on 61 crystals, our DFT code and VASP agreed within 0.05 eV on a centre and 1 point on a share nine times in ten, but another choice of orbitals often changes a share by 10 to 60% of itself, and typically moves a centre by 0.1 eV, or by 0.3 for an early metal's d and 0.7 for a metal's p."}, "notes": ["Our DFT code projects the states on free atoms' orbitals, made orthogonal by Löwdin's method, and our own script averages over energy, so counts and shares are approximate.", "A shell's centre is the mean energy of the middle 80% of its filled states, over all its element's atoms, and its marks are the means around their 10% and 90% points. Its count includes its share of the bonds, so a formally empty shell has one too.", "Energies are from the Fermi level, and states are counted down to −17 eV. A shell may have gaps between its marks, so its centre is a mean and needn't be a level. Weight in a distant band can pull a mark far out, and the centre too.", "Densities of states are of both spins, and are converged to about 5%, except beside narrow peaks and in dips. Those at the Fermi level are averaged over about 0.1 eV, so beside a steep edge they take in its tail.", "The rest of the states lies in shells that aren't named, such as most elements' outer s, or in no orbital, as between the atoms. Most metals' empty p shells aren't projected on, so their neighbours' counts and shares take in part of that weight.", "The empty d shell of Ba is projected on for the shares, and not for the counts.", "The d shell of Ba is wide enough to take in part of the neighbours' states, so its weight at the Fermi level can be too high.", "These states are calculated without spin–orbit coupling, which would split Ba 5p and Bi 6p.", "The remaining notes are on the crystal's structure and ground state.", "r²SCAN+rVV10 can give a metal moments that are too large, or that the real one lacks, and can choose the wrong order."], "caution": "The crystal's structure or ground state is in some doubt; see the notes after the results.", "values": {"filled_shells": {"Ba 5p": {"electrons_per_atom": 6.0, "centre_eV": -14.27, "lower_mark_eV": -14.9, "upper_mark_eV": -13.4}, "Bi 6s": {"electrons_per_atom": 1.8, "centre_eV": -10.1, "lower_mark_eV": -10.7, "upper_mark_eV": -10.0}, "Bi 6p": {"electrons_per_atom": 4.9, "centre_eV": -1.64, "lower_mark_eV": -2.2, "upper_mark_eV": -1.0}, "S 3p": {"electrons_per_atom": 5.5, "centre_eV": -3.51, "lower_mark_eV": -4.1, "upper_mark_eV": -3.1}}, "states_at_the_fermi_level_per_eV_per_atom": 0.19, "mean_states_per_eV_per_atom_in_ranges_from_the_fermi_level": {"−1.5 to 0 eV": 0.11, "−0.3 to 0 eV": 0.23, "0 to 0.3 eV": 0.19, "0 to 1.5 eV": 0.47}, "shares_at_the_fermi_level_percent": {"Ba 5d": 81, "S 3p": 2, "Bi 6p": 2, "the rest": 15}, "states_at_the_fermi_level_per_eV_per_atom_of_its_element": {"Ba 5d": 0.29, "Bi 6s": 0.005, "Bi 6p": 0.055, "S 3p": 0.012}}, "structure": {"cell": {"a": 4.64, "b": 14.915, "c": 26.928}, "sites": [["Ba", "4c", 0, 0.4697, 0.25], ["Ba", "8f", 0, 0.0916, 0.6075], ["Ba", "8f", 0, 0.177, 0.1738], ["Ba", "8f", 0, 0.3645, 0.5344], ["Bi", "4c", 0, 0.7945, 0.25], ["S", "4a", 0, 0, 0], ["S", "8f", 0, 0.2721, 0.0715], ["S", "8f", 0, 0.4583, 0.6395]], "relaxed_in": "r²SCAN+rVV10", "starting_structure": "a calculated one from the Alexandria database"}, "ground_state": {"method": "r²SCAN+rVV10", "program": "our DFT code", "energy_above_hull_meV_per_atom": 28, "magnetic_order": "ferromagnetic", "kind_of_order_is_decided_in_this_method": false}, "notes_on_the_results": {"notes": ["Within 1.5 eV of the Fermi level the density of states, per eV and atom and averaged over about 0.1 eV, is highest (0.75) at +1.10 eV. Within 1.5 eV of the Fermi level it is lowest (0.018) at −0.45 eV.", "The remaining notes are on the crystal's structure and ground state.", "The magnetic order is undecided, since a rougher run with opposed spins, which are slight within the atomic spheres, ended near or below parallel spins and wasn't followed up.", "The ground state's bands, in r²SCAN+rVV10, touch or overlap only slightly, and that functional can close a real gap."]}, "run_times": {"this_property": ["Our DFT code, r²SCAN+rVV10 single point with density of states, 2 runs (26 atoms, 192 k-points, 675-point k-mesh for the density of states, spin-polarised): 9.2 to 16 min each on 16 vCPUs.", "Of these, the runs added for the analysis of the shells (methods run: r²SCAN+rVV10) used 4.2 vCPU-hours.", "Of these, the runs added for the analysis of the Fermi level (methods run: r²SCAN+rVV10) used 2.4 vCPU-hours.", "A calculation may also rest on runs that weren't added for it."]}}